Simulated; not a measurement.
{"formula": "Rh5IrIn6", "space_group": "P2/m", "property": "plasma frequency and Fermi velocity", "method": {"name": "r²SCAN", "program": "The DFT code and BoltzTraP2 26.3.1", "known_error": "In our tests on 28 metals, its plasma frequencies missed the measured ones by 13% in the median and were mostly too high, most of all in the magnets Fe and FeSn, at 1.7 and 2.6 times the measured."}, "notes": ["BoltzTraP2 interpolated the bands from 781 irreducible k-points. The sums over the Fermi surface are at 300 K, without spin–orbit coupling. The plasma frequency is Drude's, unscreened. All electrons are taken to have one mean free path λ, which isn't calculated. Correlations that make electrons heavier are left out."], "structure": {"cell": {"a": 4.59, "b": 6.278, "c": 7.115, "beta": 105.05}, "sites": [["Rh", "1a", 0, 0, 0], ["Rh", "2m", 0.3327, 0, 0.6663], ["Rh", "2n", 0.3317, 0.5, 0.6666], ["Ir", "1b", 0, 0.5, 0], ["In", "2j", 0.5, 0.2488, 0], ["In", "4o", 0.1681, 0.2496, 0.3344]], "relaxed_in": "r²SCAN", "starting_structure": "a calculated one from the Alexandria database"}, "values": {"plasma_frequency_eV": 4.89, "rms_fermi_velocity_1e5_m_per_s": 6.96, "resistivity_times_mean_free_path_1e-16_ohm_m2": 15.5, "lowest_plasma_frequency_eV": 4.11, "highest_plasma_frequency_eV": 5.98, "resistivity_times_mean_free_path_along_best_axis_1e-16_ohm_m2": 9.58, "resistivity_times_mean_free_path_along_worst_axis_1e-16_ohm_m2": 24.2}, "ground_state": {"method": "r²SCAN", "program": "dft", "energy_above_hull_meV_per_atom": 11, "magnetic_order": "none"}, "notes_on_the_results": {"notes": ["The plasma frequency is 5.98 eV at 24° from the normal to the bc plane, 4.37 at 4° from [10−1] and 4.11 along b, with a root mean square of 4.89. On their own k-mesh, these sums have 0.31 states per eV and atom at the Fermi level.", "The resistivity times λ is 9.58 × 10⁻¹⁶ Ω m² at 24° from the normal to the bc plane, 20.9 at 4° from [10−1] and 24.2 along b, with a harmonic mean of 15.5."]}, "run_times": {"this_property": ["r²SCAN single point with band energies, 5 runs (12 atoms, 270 k-points): from 15 s (bands at 123 k-points) to 34 s (bands at 781 k-points) on 16 vCPUs (AMD EPYC), summing to 1.9 min.", "BoltzTraP2, band interpolation and Boltzmann transport, 3 runs (12 atoms): from 7 s (7 bands, 123 irreducible k-points) to 10 s (8 bands, 781 irreducible k-points) on 4 vCPUs (AMD EPYC), summing to 27 s.", "Together these used 32 vCPU-minutes."]}}